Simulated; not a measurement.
{"material": "amorphous SiO₂/largely crystalline HfO₂ with an oxide layer of 50% Gd and 50% Sc, at 3.6×10¹⁴ cations/cm²", "family": "thinner and thicker dipole layers between amorphous silica and largely crystalline hafnia", "design": {"dopant": "Gd", "codopant": "Sc", "share": 50, "cations": 4}, "added_cations_1e14_per_cm2": {"Gd": 1.81, "Sc": 1.81}, "method": "Learned potentials made this structure. NEP89 quenched the two films, and PET-MAD relaxed them, and then, with every mass set to 25 u, melted the middle of the stack at 5000 K, held it at 3200 K for 4.5 ps, cooled it to 1400 K in 9 ps and then to 100 K, and relaxed it. r²SCAN in VASP at 420 eV (PAW, Γ point, dipole correction) then relaxed it for up to 12 steps, towards 0.12 eV/Å. Atoms tagged 0 stayed where the potentials put them, and those tagged 2 moved as one body. A threshold shift is the vacuum step of a blank, which is the same stack with a layer of HfO₂, less this stack's. The learned potential is poor for open 4f shells, so it melted Y in place of Gd, and only the DFT relaxation tells the two apart. There Gd is trivalent, with its 4f electrons held in the core, so their levels are left out of the gap. Our DFT code has no PAW file of Eu, Gd or Yb with 4f in the core, so VASP calculated these cells. The undoped ones are our DFT code's. The blank's layer has as many cations as this one. What HSE06 adds to the blank is taken from a blank with eight. No cell was tested for whether bonds still join the silica to the hafnia.", "check_against_measurements": "At this dose the method failed its check. With La, Al and Y, mean shifts from the blank were 0.165 V off, where predicting no shift gives 0.166, though the three came out in the measured order. From the stack with no layer, which wasn't the check's zero, they were 0.05 V off. The measured values were interpolated or scaled from other doses, and the other elements and quantities are unchecked at this one. Measured with Gd alone, in other stacks: about −0.35 V from a cap of unknown dose, though +0.11 V without the gate's silicon overlayer (Caraveo-Frescas et al., Applied Physics Letters, 2012). Measured with Sc alone, in other stacks: −0.05 V for a whole film of its oxide, with fixed charge taken out (Adachi et al., ECS Transactions 11(4), 157, 2007).", "limits": "There is no silicon channel, gate metal or fixed charge, and the layer was put at the interface by hand. The potentials have no explicit long-range electrostatics. PET-MAD's energies favour large dipoles more than r²SCAN's do, so it probably exaggerates differences between layers. The slab's free faces can set its gap. The melt's height is fixed by an assumed volume for each oxide, which the added thickness mostly repeats.", "note": "This is one small glass. Its step scatters from glass to glass by 0.6 to 1.2 V, depending on the layer, so only the mean of many is a prediction. A state's shares are of its weight inside VASP's PAW spheres, and another division would give other shares.", "zero_of_the_shifts": "The blank only adds HfO₂ to HfO₂, which should shift nothing, yet its vacuum step lies 0.21 ± 0.05 V from that of the stack with no layer, for an unknown cause. So the zero of these shifts is unsure by about that much, and those from the blank were mostly more negative than the measured ones. This layer's mean shift is negative from the blank and positive from the stack with no layer, so the calculation doesn't show which way it moves a threshold.", "threshold_shift_of_all_cells_V": {"mean": -0.132, "standard_error": 0.083, "cells": 128, "mean_from_the_stack_with_no_layer": 0.081}, "r2SCAN": {"vacuum_step_hafnia_less_silica_eV": -1.351, "slab_gap_eV": 4.377, "highest_filled_state_shares": {"O": 0.93, "Si": 0.0, "Hf": 0.07, "Gd": 0.0, "Sc": 0.0}, "lowest_empty_state_shares": {"O": 0.13, "Si": 0.0, "Hf": 0.85, "Gd": 0.01, "Sc": 0.01}, "threshold_shift_V": 0.688, "largest_force_left_eV_per_angstrom": 0.179, "dopants": {"Gd": {"effective_coordination_number": 5.21, "oxygen_bond_angstrom": 2.272, "share_of_its_oxygens_on_Si": 0.67, "share_of_its_oxygens_on_Hf": 0.56}, "Sc": {"effective_coordination_number": 4.55, "oxygen_bond_angstrom": 2.067, "share_of_its_oxygens_on_Si": 0.6, "share_of_its_oxygens_on_Hf": 0.8}}, "Si_O_Si_bridges": 40, "oxygens_on_one_Si": 16, "O_O_bonds": 0}, "structure_from_the_learned_potentials": {"cell_angstrom": [10.5, 10.5, 28.0], "elements": "O O O O O O O O O Si O O Si Si O Si Si Si O O O O O O O Si O O O O O Si O O O O O O O O O O Si Si Si O Si O O O Si O O O Si Si O O Si Si Si O Si O Si Si O O Si O Si Si O Hf O O Hf Hf Hf O O Hf Hf O O O O Hf O O O O Hf Hf Hf Hf Hf O O O O Hf Hf O O O Hf O Hf O O O Hf Hf O O Hf O O Hf O Hf O O O Hf Hf O O O O O O Hf O O O O O O O O O O Gd O O O O Gd Sc Sc O O", "tags": "0110111011010100010100100010011100100001110011011111110100010000010011112111221212211112112211111122211222221222112122222212122111112212221211111111111111", "positions_angstrom": [[2.528, 2.356, 8.035], [9.418, 5.875, 12.599], [8.568, 9.846, 10.984], [9.384, 2.866, 5.762], [2.378, 3.257, 12.666], [10.48, 3.742, 11.876], [8.093, 2.491, 12.906], [5.701, 1.542, 8.42], [4.093, 4.059, 14.568], [1.533, 7.44, 10.234], [9.777, 0.232, 6.032], [1.094, 5.971, 10.801], [1.121, 2.605, 8.809], [7.568, 7.921, 14.544], [4.651, 5.591, 5.492], [5.046, 5.304, 8.646], [5.757, 1.38, 6.807], [9.207, 8.861, 9.85], [10.267, 6.33, 7.847], [6.693, 0.101, 12.869], [6.161, 8.542, 8.15], [0.676, 4.146, 8.652], [4.605, 6.739, 12.984], [8.3, 8.687, 6.48], [2.06, 7.514, 8.633], [2.782, 2.344, 6.416], [2.063, 6.69, 13.518], [6.246, 7.569, 5.707], [6.214, 5.723, 7.614], [8.069, 7.683, 9.623], [0.166, 8.333, 10.356], [10.232, 5.274, 11.368], [2.756, 3.814, 5.728], [6.211, 10.37, 6.333], [5.583, 2.191, 11.306], [10.495, 1.789, 7.967], [9.468, 9.701, 8.486], [2.093, 6.323, 6.323], [4.251, 1.66, 6.194], [2.717, 7.899, 11.249], [1.388, 2.197, 10.334], [6.772, 4.452, 12.433], [6.706, 8.83, 6.653], [8.045, 3.649, 6.348], [3.242, 7.563, 12.788], [3.326, 1.382, 14.233], [3.29, 5.213, 6.311], [5.283, 5.661, 16.613], [0.682, 1.25, 12.678], [5.326, 6.578, 9.693], [2.917, 2.964, 14.164], [5.312, 3.951, 9.442], [6.185, 8.748, 10.957], [7.544, 2.817, 10.207], [1.117, 7.121, 7.361], [7.325, 9.426, 11.956], [1.428, 1.684, 5.767], [7.371, 4.934, 5.52], [9.78, 4.975, 8.614], [1.101, 2.561, 11.894], [6.162, 5.963, 6.009], [6.855, 2.518, 6.372], [9.676, 9.382, 6.915], [8.59, 4.231, 7.788], [10.389, 1.69, 6.336], [6.411, 7.829, 9.601], [3.717, 4.89, 7.841], [0.492, 8.458, 6.67], [1.264, 6.761, 14.936], [9.233, 5.22, 10.09], [5.988, 2.521, 9.7], [7.02, 2.941, 11.784], [3.432, 9.065, 22.508], [3.401, 4.573, 16.602], [1.674, 4.504, 17.599], [4.936, 8.433, 17.342], [1.683, 2.665, 22.078], [1.684, 7.914, 22.075], [8.666, 1.321, 18.296], [6.935, 6.624, 22.444], [7.965, 0.59, 16.434], [3.432, 5.25, 20.977], [5.183, 7.913, 22.076], [1.742, 10.192, 16.319], [7.027, 2.647, 18.212], [3.58, 5.671, 18.679], [6.866, 5.446, 18.799], [10.437, 10.5, 20.977], [6.209, 8.752, 15.007], [1.95, 3.343, 15.445], [10.431, 3.815, 22.501], [5.182, 9.38, 20.688], [0.089, 4.008, 16.437], [5.261, 1.521, 18.319], [5.302, 6.783, 18.379], [8.531, 4.552, 13.823], [6.755, 4.222, 17.002], [2.533, 8.24, 18.454], [10.434, 6.626, 22.444], [3.434, 1.375, 22.45], [1.684, 4.129, 20.686], [6.765, 9.416, 16.958], [3.282, 9.64, 17.417], [8.685, 9.384, 20.684], [1.685, 1.402, 20.496], [8.686, 6.655, 20.49], [8.683, 2.663, 22.071], [10.434, 9.067, 22.502], [10.296, 9.396, 16.533], [6.93, 3.813, 22.497], [5.18, 1.401, 20.49], [6.934, 1.374, 22.441], [8.78, 6.544, 18.305], [1.594, 6.501, 18.332], [5.183, 6.652, 20.492], [10.025, 0.103, 14.895], [5.181, 2.664, 22.071], [8.682, 4.132, 20.683], [8.689, 1.404, 20.488], [10.433, 5.249, 20.976], [1.686, 6.651, 20.492], [6.933, 10.497, 20.975], [9.973, 10.296, 18.361], [3.433, 3.816, 22.503], [2.362, 6.491, 16.168], [6.932, 5.249, 20.976], [3.433, 10.498, 20.981], [10.401, 7.595, 17.609], [7.368, 6.305, 14.472], [0.702, 8.273, 14.979], [0.099, 5.638, 15.105], [3.593, 0.43, 18.84], [1.686, 9.378, 20.684], [8.684, 7.916, 22.072], [6.807, 0.115, 18.768], [3.433, 6.624, 22.448], [10.434, 1.374, 22.447], [5.181, 4.13, 20.681], [7.97, 8.395, 13.056], [6.934, 9.065, 22.501], [5.096, 0.328, 16.575], [9.896, 2.604, 17.598], [8.658, 5.057, 16.924], [9.619, 3.158, 14.841], [4.99, 10.416, 14.147], [6.945, 3.843, 15.078], [8.453, 8.409, 15.86], [3.371, 9.068, 13.492], [10.378, 5.492, 18.961], [1.516, 10.332, 14.028], [8.68, 1.414, 14.584], [5.579, 5.308, 13.877], [7.223, 7.897, 18.22], [4.665, 3.194, 17.368]]}, "structure_after_r2SCAN": {"cell_angstrom": [10.5, 10.5, 28.0], "elements": "O O O O O O O O O Si O O Si Si O Si Si Si O O O O O O O Si O O O O O Si O O O O O O O O O O Si Si Si O Si O O O Si O O O Si Si O O Si Si Si O Si O Si Si O O Si O Si Si O Hf O O Hf Hf Hf O O Hf Hf O O O O Hf O O O O Hf Hf Hf Hf Hf O O O O Hf Hf O O O Hf O Hf O O O Hf Hf O O Hf O O Hf O Hf O O O Hf Hf O O O O O O Hf O O O O O O O O O O Gd O O O O Gd Sc Sc O O", "tags": "0110111011010100010100100010011100100001110011011111110100010000010011112111221212211112112211111122211222221222112122222212122111112212221211111111111111", "positions_angstrom": [[2.528, 2.356, 8.035], [9.367, 5.738, 12.618], [8.624, 9.82, 11.007], [9.384, 2.866, 5.762], [2.22, 3.059, 12.572], [10.382, 3.643, 11.761], [8.191, 2.403, 12.74], [5.701, 1.542, 8.42], [3.953, 3.693, 14.432], [1.502, 7.364, 10.212], [9.777, 0.232, 6.032], [1.013, 5.906, 10.752], [1.121, 2.605, 8.809], [7.464, 7.62, 14.354], [4.651, 5.591, 5.492], [5.046, 5.304, 8.646], [5.757, 1.38, 6.807], [9.218, 8.846, 9.839], [10.267, 6.33, 7.847], [6.887, -0.001, 12.972], [6.161, 8.542, 8.15], [0.676, 4.146, 8.652], [4.51, 6.423, 12.896], [8.3, 8.687, 6.48], [2.06, 7.514, 8.633], [2.782, 2.344, 6.416], [1.94, 6.344, 13.357], [6.246, 7.569, 5.707], [6.214, 5.723, 7.614], [8.058, 7.692, 9.628], [0.166, 8.302, 10.347], [10.154, 5.205, 11.348], [2.756, 3.814, 5.728], [6.211, 10.37, 6.333], [5.668, 2.075, 11.247], [10.495, 1.789, 7.967], [9.468, 9.701, 8.486], [2.093, 6.323, 6.323], [4.251, 1.66, 6.194], [2.682, 7.766, 11.247], [1.315, 2.06, 10.29], [6.786, 4.34, 12.34], [6.706, 8.83, 6.653], [8.045, 3.649, 6.348], [3.164, 7.262, 12.757], [3.123, 1.055, 13.986], [3.29, 5.213, 6.311], [5.103, 5.287, 16.332], [0.443, 1.109, 12.602], [5.32, 6.588, 9.686], [2.748, 2.645, 14.034], [5.291, 3.947, 9.453], [6.18, 8.792, 10.951], [7.566, 2.818, 10.084], [1.117, 7.121, 7.361], [7.39, 9.338, 11.95], [1.428, 1.684, 5.767], [7.371, 4.934, 5.52], [9.78, 4.975, 8.614], [0.924, 2.407, 11.824], [6.162, 5.963, 6.009], [6.855, 2.518, 6.372], [9.676, 9.382, 6.915], [8.59, 4.231, 7.788], [10.389, 1.69, 6.336], [6.401, 7.838, 9.603], [3.717, 4.89, 7.841], [0.492, 8.458, 6.67], [1.073, 6.36, 14.734], [9.168, 5.23, 10.062], [5.993, 2.521, 9.661], [7.098, 2.881, 11.676], [3.196, 8.625, 22.176], [3.217, 4.206, 16.41], [1.526, 4.129, 17.45], [4.778, 8.052, 17.004], [1.447, 2.224, 21.745], [1.447, 7.473, 21.743], [8.447, 0.92, 18.022], [6.698, 6.184, 22.112], [7.778, 0.235, 16.178], [3.196, 4.809, 20.645], [4.947, 7.472, 21.744], [1.539, 9.826, 16.073], [6.821, 2.227, 17.945], [3.405, 5.283, 18.386], [6.645, 5.051, 18.499], [10.2, 10.06, 20.644], [6.098, 8.456, 14.746], [1.79, 2.977, 15.327], [10.194, 3.375, 22.169], [4.946, 8.94, 20.356], [-0.126, 3.626, 16.427], [5.044, 1.127, 18.047], [5.095, 6.417, 18.072], [8.54, 4.343, 13.843], [6.522, 3.812, 16.776], [2.432, 7.823, 18.161], [10.198, 6.186, 22.112], [3.198, 0.935, 22.118], [1.447, 3.689, 20.354], [6.59, 9.04, 16.715], [3.112, 9.227, 17.085], [8.449, 8.944, 20.352], [1.449, 0.962, 20.164], [8.45, 6.214, 20.158], [8.447, 2.222, 21.738], [10.198, 8.627, 22.169], [10.136, 9.027, 16.309], [6.694, 3.373, 22.165], [4.944, 0.961, 20.158], [6.698, 0.934, 22.109], [8.566, 6.174, 17.998], [1.392, 6.132, 18.06], [4.947, 6.212, 20.16], [9.832, -0.323, 14.667], [4.945, 2.223, 21.739], [8.446, 3.692, 20.35], [8.452, 0.964, 20.156], [10.196, 4.808, 20.643], [1.449, 6.211, 20.16], [6.697, 10.057, 20.643], [9.753, 9.895, 18.133], [3.197, 3.376, 22.171], [2.165, 6.095, 15.966], [6.696, 4.809, 20.643], [3.197, 10.058, 20.649], [10.218, 7.224, 17.404], [7.264, 6.018, 14.366], [0.485, 7.856, 14.796], [-0.075, 5.21, 14.946], [3.393, -0.011, 18.52], [1.45, 8.937, 20.352], [8.448, 7.476, 21.74], [6.581, -0.293, 18.483], [3.197, 6.184, 22.115], [10.197, 0.934, 22.115], [4.944, 3.69, 20.349], [7.955, 8.146, 12.912], [6.697, 8.625, 22.169], [4.913, -0.029, 16.298], [9.76, 2.217, 17.578], [8.431, 4.672, 16.637], [9.451, 2.783, 14.842], [4.894, 10.198, 13.971], [6.785, 3.487, 14.862], [8.295, 8.06, 15.719], [3.284, 8.723, 13.532], [10.132, 5.044, 18.598], [1.311, 9.99, 13.768], [8.536, 1.064, 14.29], [5.492, 4.968, 13.79], [6.997, 7.497, 17.97], [4.49, 2.821, 17.143]]}, "run_times": ["melt and quench of 2 cells with the learned potential PET-MAD, 64 runs (154 atoms): 2,725 to 5,747 s each on 4 vCPUs (AMD EPYC, Intel Xeon).", "r²SCAN relaxation in VASP, 128 runs (154 atoms): 889 to 4,118 s each on 16 vCPUs (AMD EPYC, Intel Xeon).", "HSE06 single point in VASP, 4 runs (154 atoms): 1,072 to 1,148 s each on 16 vCPUs (AMD EPYC, Intel Xeon)."]}